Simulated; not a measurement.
{"formula": "K2BeF4", "space_group": "Pnma", "property": "electric field gradients and quadrupole couplings", "method": {"name": "r²SCAN", "program": "dft", "known_error": "In our tests on 74 crystals, 83 quadrupole couplings of various elements lay typically 10% from the measured ones, and within 25% four times in five, though small ones can be far off."}, "notes": ["The gradients are for atoms at rest. Vzz is the tensor's principal value of largest size. A coupling is the size of eQVzz/h, for the isotope's tabulated quadrupole moment Q (Stone, IAEA, INDC(NDS)-0833, 2021). A site's number counts its element's sites in the structure's order.", "The remaining notes are on the crystal's structure and ground state.", "The gap of a halide in r²SCAN is typically 25 to 35% too narrow, by our tests."], "caution": "Some of these results are doubtful; see the notes after them.", "structure": {"cell": {"a": 7.286, "b": 5.614, "c": 9.802}, "sites": [["K", "4c", 0.0143, 0.25, 0.1906], ["K", "4c", 0.3424, 0.25, 0.9075], ["Be", "4c", 0.2656, 0.25, 0.5799], ["F", "4c", 0.1919, 0.25, 0.4307], ["F", "4c", 0.4772, 0.25, 0.5856], ["F", "8d", 0.1893, 0.0252, 0.6517]], "relaxed_in": "r²SCAN", "starting_structure": "a measured one from the Crystallography Open Database"}, "values": {"sites": {"K1": {"Vzz_1e21_V_per_m2": 1.34, "asymmetry": 0.78, "Vzz_axis": "along b", "isotope": "39K", "quadrupole_coupling_size_MHz": 1.95, "highest_NQR_line_MHz": 1.07}, "K2": {"Vzz_1e21_V_per_m2": 0.93, "asymmetry": 0.71, "Vzz_axis": "at 78° to its shortest bond (to F)", "isotope": "39K", "quadrupole_coupling_size_MHz": 1.35, "highest_NQR_line_MHz": 0.732}, "Be": {"Vzz_1e21_V_per_m2": 0.052, "asymmetry": 0.97, "isotope": "9Be", "quadrupole_coupling_size_MHz": 0.067, "highest_NQR_line_MHz": 0.038}, "F1": {"Vzz_1e21_V_per_m2": 4.85, "asymmetry": 0.1}, "F2": {"Vzz_1e21_V_per_m2": 5.21, "asymmetry": 0.05}, "F3": {"Vzz_1e21_V_per_m2": 4.61, "asymmetry": 0.1}}}, "ground_state": {"method": "r²SCAN", "program": "dft", "energy_above_hull_meV_per_atom": 0, "magnetic_order": "none"}, "notes_on_the_results": {"notes": ["Where the asymmetry is near 1, Vzz's sign and axis say little.", "The remaining notes are on the crystal's structure and ground state.", "Learned potentials relaxed some other structures of this formula and put them higher, and DFT didn't calculate them, so one may still be lower."]}, "run_times": {"this_property": ["r²SCAN single point with electric field gradients (28 atoms, 96 k-points): 7 s on 16 vCPUs (AMD EPYC)."]}}